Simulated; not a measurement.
{"subject": "Segregation of P in place of Mo to the coincidence interface of tetragonal MoSi2(110) with Ru(0001)", "series": ["Guests in place of Mo at the coincidence interface of tetragonal MoSi2(110) with Ru(0001), in which the guest changes", "P in place of Mo at the interfaces of MoSi2 (C11b), in which the other material or the faces that meet changes"], "method": "Plane-wave PAW r²SCAN, at a cutoff of 450 eV, with no spin–orbit coupling, zero-point energy or entropy. The periodic cell has 202 sites and one guest for every 1.24 nm² of the interface, 11.9 Å from its images. Its size is fixed, and its second interface, whose atoms are held, is 13.5 Å away across the MoSi2. The learned potential PET-MAD proposed forms at the interface from 66 starts. r²SCAN relaxed 9 of those forms, mostly the likeliest to be lowest. The perfect crystal, in a cell of 81 sites, was searched likewise. Throughout, the perfect crystal included, the guest replaces one Mo atom. It may prefer another sort of site, which isn't compared here. A guest beside a vacancy wasn't tried, and a large one may lie lower there. Nor was it tried on the sites of the Ru or inside that, where it may lie lower. Relaxations ran to 0.015 eV/Å, looser than the program's default, on 4 k-points with a Gaussian smearing of 0.25 eV. Each energy is a single point on 21 k-points, at a smearing of 0.15 eV, with a search for lower electronic states, extrapolated to no smearing. In those the program solves a few k-points and interpolates to the rest, which isn't its default, and the search's trials take a coarser mesh. The other cells' meshes are about as dense. The other methods are such single points on r²SCAN's lowest structures, scaled to their own volume of MoSi2: PBEsol (360 eV, lengths × 0.9978) and RPBE (360 eV, lengths × 1.0101). Neighbours are an element's atoms up to 1.25 times as far as its nearest. A segregation energy is a form's energy less that of the guest's lowest form in the perfect crystal, so a negative one means that the interface binds it. The perfect crystal's lowest form was also relaxed in r²SCAN in a cell of 432 sites. That changes its lowest energy by -0.09 eV in r²SCAN, -0.07 eV in PBEsol and -0.07 eV in RPBE, and the segregation energies count from there. Whether the guest would dissolve or precipitate isn't tested.", "known_errors": "In our tests on 6 cases at interfaces, twice the area moved the lowest segregation energy by 0.04 eV on average (8% of the mean size, and at most 0.11 eV), and the change in the work of separation by 0.07 eV on average (8% of the mean size, and at most 0.18 eV). Harder searches on other potentials found a form over 0.05 eV lower, in the bulk or at the interface, in none of 20 random cases, and on the faces in 4 of 20. None of those tests had a compound wire or SiO2. In MoSi2 and WSi2 a defect's energy can converge slowly with the cell's size. So a weak binding's sign may differ at a lower coverage. ", "lab_check": "Too few measurements could be compared to pass or fail our segregation energies at interfaces. Against the only one, a loosely measured enthalpy at Al's interface with Al₂O₃, r²SCAN bound the guest too weakly, by 57% of the measured size.", "clean_interface": {"method": "r²SCAN", "surface_cells_of_wire_and_partner": [7, 19], "angle_between_their_shortest_lattice_vectors_deg": 4.2, "wire_strain_percent": 0, "partner_principal_strains_percent": [1.6, 1.3], "wire_thickness_A": 13.5, "partner_thickness_A": 8.6, "wire_atoms_in_a_full_layer": 21, "wire_atoms_added_at_the_interface": 0, "wires_outer_layers": [{"atoms": 21, "spacing_from_the_partners_first_layer_A": 2.22}], "pairs_across_the_interface": {"Mo-Ru": {"shortest_A": 2.49, "within_3.6_A": {"pairs_per_nm2": 21.8, "mean_A": 2.98}}, "Si-Ru": {"shortest_A": 2.32, "within_3.08_A": {"pairs_per_nm2": 26.6, "mean_A": 2.64}}}, "work_of_separation_J_m2": 4.24, "work_of_parting_one_layer_within_the_wire_J_m2": 3.73, "found_by": "learned potentials' searches over translations and the number of the wire's formula units, with the lowest forms relaxed in r²SCAN. The orientation and termination were chosen, and the interface was kept sharp."}, "in_the_perfect_crystal": [{"form": "in place of Mo", "r²SCAN": {"site_without_the_guest": {"neighbours": "10 Si at a mean 2.60 Å and 4 Mo at a mean 3.20 Å", "Voronoi_volume_A3": 13.3}, "guest_off_that_site_A": 0.73, "guest_to_neighbours_A": {"Si": [2.26, 2.26, 2.3, 2.69, 2.69], "Mo": [2.69, 3.33, 3.33]}, "guest_Voronoi_volume_A3": 13.8, "largest_move_of_the_host_A": 0.18, "guest_Bader_charge_e": -1.48}}], "at_the_interface": [{"form": "in place of Mo, 1.5 Å from the plane", "such_places_per_nm2": 0.81, "r²SCAN": {"site_without_the_guest": {"neighbours": "2 Ru at a mean 2.78 Å, 8 Si at a mean 2.61 Å and 2 Mo at a mean 3.19 Å", "Voronoi_volume_A3": 13.6}, "guest_off_that_site_A": 0.68, "guest_to_neighbours_A": {"Si": [2.4, 2.42, 2.47, 2.61, 2.8, 2.97], "Ru": [2.52], "Mo": [2.61]}, "guest_Voronoi_volume_A3": 14.4, "largest_move_of_the_host_A": 0.41, "guest_Bader_charge_e": -1.07, "segregation_energy_eV": -3.64}}, {"form": "in place of Mo, 1.5 Å from the plane", "such_places_per_nm2": 0.81, "r²SCAN": {"site_without_the_guest": {"neighbours": "2 Ru at a mean 2.77 Å, 8 Si at a mean 2.62 Å and 2 Mo at a mean 3.19 Å", "Voronoi_volume_A3": 13.7}, "guest_off_that_site_A": 0.6, "guest_to_neighbours_A": {"Si": [2.33, 2.48, 2.52, 2.72, 2.74], "Ru": [2.51], "Mo": [2.66, 3.15]}, "guest_Voronoi_volume_A3": 14.5, "largest_move_of_the_host_A": 0.33, "guest_Bader_charge_e": -1.05, "segregation_energy_eV": -3.63}}, {"form": "in place of Mo, 1.1 Å from the plane (the roomiest site)", "such_places_per_nm2": 0.81, "r²SCAN": {"site_without_the_guest": {"neighbours": "3 Ru at a mean 2.87 Å, 8 Si at a mean 2.62 Å and 2 Mo at a mean 3.18 Å", "Voronoi_volume_A3": 13.7}, "guest_off_that_site_A": 0.54, "guest_to_neighbours_A": {"Ru": [2.31], "Si": [2.32, 2.32, 2.77, 2.79, 2.79, 2.86], "Mo": [2.71, 2.88]}, "guest_Voronoi_volume_A3": 13.7, "largest_move_of_the_host_A": 0.66, "guest_Bader_charge_e": -1.04, "segregation_energy_eV": -3.42}}, {"form": "in place of Mo, 0.5 Å from the plane", "such_places_per_nm2": 0.81, "r²SCAN": {"site_without_the_guest": {"neighbours": "8 Si at a mean 2.58 Å, 3 Ru at a mean 2.83 Å and 2 Mo at a mean 3.17 Å", "Voronoi_volume_A3": 13.4}, "guest_off_that_site_A": 0.93, "guest_to_neighbours_A": {"Ru": [2.24, 2.32, 2.32], "Si": [2.35, 2.42, 2.67]}, "guest_Voronoi_volume_A3": 13.5, "largest_move_of_the_host_A": 0.37, "guest_Bader_charge_e": -0.6, "segregation_energy_eV": -3.16}}, {"form": "in place of Mo, 1.1 Å from the plane", "such_places_per_nm2": 0.81, "r²SCAN": {"site_without_the_guest": {"neighbours": "8 Si at a mean 2.61 Å, 3 Ru at a mean 2.82 Å and 2 Mo at a mean 3.17 Å", "Voronoi_volume_A3": 13.6}, "guest_off_that_site_A": 0.54, "guest_to_neighbours_A": {"Ru": [2.32, 2.45], "Si": [2.35, 2.4, 2.51, 2.61, 2.86], "Mo": [2.71]}, "guest_Voronoi_volume_A3": 13.5, "largest_move_of_the_host_A": 0.61, "guest_Bader_charge_e": -0.86, "segregation_energy_eV": -3.06}}, {"form": "in place of Mo, 0.5 Å from the plane (the tightest site)", "such_places_per_nm2": 0.81, "r²SCAN": {"site_without_the_guest": {"neighbours": "8 Si at a mean 2.58 Å, 3 Ru at a mean 2.81 Å and 2 Mo at a mean 3.16 Å", "Voronoi_volume_A3": 13.2}, "guest_off_that_site_A": 0.91, "guest_to_neighbours_A": {"Ru": [2.26, 2.26, 2.34], "Si": [2.29, 2.57, 2.62, 2.81]}, "guest_Voronoi_volume_A3": 13.1, "largest_move_of_the_host_A": 0.51, "guest_Bader_charge_e": -0.58, "segregation_energy_eV": -2.97}}], "lowest_form": {"segregation_energy_eV": {"r²SCAN": -3.64, "PBEsol": -3.32, "RPBE": -3.17}, "agreement": "The methods agree on the sign. In r²SCAN, PBEsol and RPBE the interface binds the guest. They span 0.47 eV, or 13% of the largest."}, "cohesion": {"method": "The cell is parted between its two materials by 13 Å of vacuum, with a dipole correction, and relaxed. The change in the work of separation is the guest's energy on the faces less that in its lowest form at the interface (Rice and Wang's measure), so a positive one strengthens it and a negative one embrittles it. This is ideal brittle parting, with no plasticity, and it matters only as far as the guest gathers there. r²SCAN relaxed 7 forms on the faces, all but one from the potential. The two materials stay joined at the cell's second interface.", "lab_check": "This sort missed its lab check, of the sign of a guest's effect on adhesion. With the guest in the lowest form that counted on either face, r²SCAN (in some cases r²SCAN+rVV10) had the right sign in 12 of 13 cases where it lowers a measured adhesion, and in 6 of 11 where it raises one (3 of 11 before we found values on oxides' faces unsound, and stopped counting them). With the guest kept on the wire's face those were 9 of 13 and 9 of 11. Most of the measurements are loose, and a bare face can be far more reactive than a real one.", "with_the_guest_on_the_face_of_the_wire": {"form": "1.7 Å beyond the outermost plane of the face of MoSi2, with one Mo site left empty 3.2 Å away", "r²SCAN": {"site_without_the_guest": {"neighbours": "8 Si at a mean 2.59 Å and 2 Mo at a mean 3.15 Å"}, "guest_off_that_site_A": 3.22, "guest_to_neighbours_A": {"Si": [2.21, 2.22], "Mo": [2.6]}, "largest_move_of_the_host_A": 0.12, "guest_Bader_charge_e": -1.35, "change_in_work_function_eV": 0.41, "segregation_energy_eV": -5.85}, "change_in_work_of_separation_eV_per_guest": {"r²SCAN": -2.2, "PBEsol": -1.85, "RPBE": -2.11}, "at_this_coverage": {"r²SCAN": {"J_m2": -0.28, "percent_of_the_clean_work": -6.7}}, "agreement": "The methods agree on the sign. In r²SCAN, PBEsol and RPBE it lowers the work of this parting, which isn't the easiest. They span 0.35 eV, or 16% of the largest."}, "with_the_guest_on_the_face_of_the_other_material": {"form": "1.5 Å beyond the outermost plane of the face of Ru, with one Mo site left empty on the other face", "r²SCAN": {"site_without_the_guest": {"neighbours": "8 Si at a mean 2.59 Å and 2 Mo at a mean 3.15 Å"}, "guest_to_neighbours_A": {"Ru": [2.28, 2.28, 2.28]}, "largest_move_of_the_host_A": 0.17, "guest_Bader_charge_e": -0.2, "change_in_work_function_eV": 0.09, "segregation_energy_eV": -6.65}, "change_in_work_of_separation_eV_per_guest": {"r²SCAN": -3.01, "PBEsol": -2.75, "RPBE": -2.7}, "at_this_coverage": {"r²SCAN": {"J_m2": -0.39, "percent_of_the_clean_work": -9.2}}, "agreement": "The methods agree on the sign. In r²SCAN, PBEsol and RPBE it lowers the work of separation of the interface. They span 0.31 eV, or 10% of the largest."}, "notes_on_the_results": {"doubts": ["The clean MoSi2 parts more easily within itself, so this isn't where the joint would break, and its own atoms may also gain by staying on the other face."]}}, "structure": {"about": "The lowest form at the interface, relaxed in r²SCAN, in Å, from the guest outwards. The interface is normal to z.", "cell": [[11.283, 3.918, 0.0], [2.226, 11.755, 0.0], [-0.141, 0.486, 22.089]], "atoms": "P 0.00 0.00 0.00; Si 0.87 1.06 -1.97; Si -1.41 -0.27 -1.95; Si 2.12 -1.16 0.53; Ru -0.02 0.01 2.52; Si -0.18 -2.54 0.55; Mo 0.87 -1.59 -1.87; Si 2.22 1.64 0.46; Si -2.68 -1.13 0.56; Si -2.53 1.73 0.52; Si -0.24 3.09 0.46; Mo -1.40 2.34 -1.90; Si 3.13 -0.30 -1.92; Ru 1.41 2.36 2.47; Ru -1.53 -2.22 2.53; Ru -2.75 0.22 2.50; Si -1.37 -2.91 -1.90; Ru 1.18 -2.45 2.59; Ru -1.27 2.52 2.50; Ru 2.77 -0.17 2.60; Mo 2.06 -3.60 0.23; Mo -0.27 0.38 -4.16; Si 0.85 3.64 -1.89; Si -3.64 1.03 -1.87; Mo 4.26 0.31 0.24; Mo 3.09 2.32 -1.90; Mo -3.60 -1.58 -1.88; Mo -2.49 -3.61 0.29; Si 3.14 -2.92 -1.95; Si 1.97 -0.93 -4.18; Si -0.25 -2.22 -4.18; Si 0.91 -4.21 -1.97; Mo 2.00 4.30 0.28; Mo -4.74 0.34 0.31; Si 4.32 -2.23 0.23; Ru 0.06 1.57 4.64; Ru -1.44 -0.68 4.65; Ru 1.26 -0.88 4.67; Si 2.00 1.70 -4.20; Si -0.16 -4.96 0.18; Mo -2.57 4.26 0.30; Si -2.54 -0.93 -4.20; Si -0.29 2.99 -4.17; Si -2.53 1.70 -4.17; Si 4.28 3.07 0.43; Ru 4.23 2.00 2.57; Ru -4.25 -2.04 2.51; Ru -4.00 2.60 2.43; Ru 3.88 -2.73 2.52; Ru -0.44 -4.72 2.56; Si -4.86 -2.33 0.26; Ru 0.28 4.76 2.57; Si -1.42 4.94 -1.90; Si -3.65 3.63 -1.93; Ru 2.78 1.41 4.67; Ru -0.27 -3.16 4.66; Ru -2.65 1.77 4.68; Si 5.36 1.00 -1.95; Mo 1.99 -3.53 -4.19; Si -3.64 -4.21 -1.91; Mo 4.24 0.39 -4.19; Mo -1.38 -5.51 -1.94; Mo -2.52 -3.53 -4.18; Ru 3.09 4.54 2.64; Si 3.11 4.92 -1.92; Ru -3.13 -4.57 2.66; Ru 4.02 -1.15 4.65; Ru -1.14 4.03 4.67; Ru -2.98 -2.95 4.68; Ru -4.19 -0.49 4.66; Ru 1.65 3.84 4.71; Ru 2.48 -3.39 4.71; Mo 1.97 4.30 -4.18; Mo -4.79 0.38 -4.18; Si 4.27 -2.22 -4.19; Si -0.28 -4.85 -4.19; Mo -2.54 4.29 -4.18; Si 0.82 1.05 -6.45; Si -1.41 -0.24 -6.45; Si -2.54 -6.13 0.40; Si 4.22 2.99 -4.17; Mo 0.84 -1.55 -6.44; Si -4.77 -2.22 -4.18; Si 5.40 3.64 -1.90; Ru -0.03 -0.02 6.79; Si -4.74 -4.92 0.54; Mo -1.42 2.36 -6.44; Si 4.26 5.55 0.51; Si 3.11 -0.24 -6.45; Si -1.42 -2.86 -6.46; Ru 2.73 -0.21 6.68; Ru -1.22 2.44 6.76; Ru 1.47 2.23 6.78; Ru -2.74 0.17 6.76; Ru 1.15 -2.51 6.76; Ru -1.56 -2.28 6.77; Ru 4.32 3.60 4.75; Ru -3.85 4.24 4.65; Ru -1.79 -5.45 4.67; Si 0.84 3.68 -6.44; Si -3.69 1.05 -6.45; Mo 3.09 2.36 -6.44; Mo -3.67 -1.55 -6.44; Ru 5.69 4.35 2.70; Si 3.09 -2.86 -6.46; Si 0.86 -4.15 -6.46; Ru -5.87 -4.31 2.62; Si -2.51 -6.14 -4.19; Ru -5.69 -2.75 4.67; Si -4.78 -4.85 -4.20; Ru 0.32 4.69 6.69; Si 4.24 5.61 -4.19; Ru 4.29 1.99 6.79; Si -3.67 3.68 -6.44; Ru -3.94 2.66 6.79; Ru 3.91 -2.72 6.79; Ru -4.28 -2.08 6.79; Mo -5.89 -5.51 -1.97; Ru -0.37 -4.74 6.81; Ru 3.15 6.14 4.68; Ru -4.54 -5.21 4.77; Si 5.34 1.05 -6.46; Mo 5.38 6.22 -1.95; Si -3.65 -4.16 -6.46; Mo -1.40 -5.47 -6.44; Ru 4.58 6.77 2.60; Ru -4.63 -6.72 2.68; Si 3.07 4.97 -6.45; Ru -3.08 -4.53 6.77; Mo -0.32 0.44 -8.71; Ru 3.05 4.58 6.81; Ru 1.38 -0.94 8.74; Si 1.94 -0.88 -8.74; Si -0.30 -2.18 -8.74; Ru 0.04 1.52 8.94; Si 1.97 1.75 -8.69; Si -2.57 -0.89 -8.74; Ru -1.49 -0.73 9.00; Si 5.36 3.68 -6.45; Si -0.32 3.04 -8.73; Si -2.57 1.74 -8.71; Ru 2.86 1.39 8.85; Ru -2.65 1.73 8.87; Si 6.44 6.92 0.29; Ru -0.21 -3.10 9.04; Mo 1.95 -3.47 -8.71; Ru 5.91 5.93 4.68; Mo 4.21 0.41 -8.70; Mo -2.55 -3.49 -8.71; Ru -4.22 -0.44 8.76; Ru 3.99 -1.12 8.83; Ru -1.06 4.03 8.82; Ru 1.68 3.77 8.85; Ru 2.48 -3.36 8.89; Ru 5.77 4.32 6.71; Mo 1.94 4.36 -8.69; Ru -2.94 -3.05 8.97; Si 4.22 -2.18 -8.73; Mo -4.81 0.42 -8.69; Ru -5.86 -4.34 6.76; Si -0.29 -4.79 -8.72; Si -3.66 -6.78 -6.44; Mo -2.56 4.36 -8.70; Si 4.21 3.04 -8.72; Si -4.80 -2.18 -8.71; Mo -5.92 -5.47 -6.44; Si 6.47 6.90 -4.18; Ru 4.30 3.58 8.82; Mo 5.34 6.29 -6.43; Ru -1.82 -5.56 8.75; Ru -3.79 4.24 8.89; Ru 4.60 6.79 6.77; Ru -4.64 -6.82 6.79; Si -2.53 -6.09 -8.75; Si 0.87 1.14 -10.89; Ru -5.63 -2.86 9.03; Si -4.81 -4.80 -8.72; Mo 0.76 -1.47 -10.95; Si -1.48 -0.10 -10.99; Si 4.21 5.66 -8.70; Ru -4.47 -5.27 8.87; Mo -1.48 2.42 -10.93; Ru 3.18 6.16 8.99; Si 2.92 0.24 10.98; Si -1.60 -2.32 11.02; Mo 3.07 2.43 -10.89; Si 2.93 -2.29 11.02; Mo -3.70 -1.56 -10.95; Si -3.90 1.59 11.00; Si 0.92 -4.18 -10.99; Si 0.63 4.26 10.98; Si -3.75 3.71 -10.79; Ru 5.93 5.82 8.85; Si 5.25 1.20 -10.89; Mo -1.39 -5.38 -10.95; Si 3.09 4.92 -10.89; Si -3.73 -4.16 -11.01; Si 6.43 6.95 -8.67; Si 5.23 4.23 10.97; Si -3.80 -6.27 11.01; Mo -5.95 -5.46 -10.94; Mo 5.32 6.33 -10.91"}, "run_times": ["relaxations with the learned potential PET-MAD, which propose the guest's sites, 3 runs (81 to 202 atoms): 71 to 574 s each on 16 vCPUs (AMD EPYC).", "r²SCAN relaxation, 4 runs (81 atoms): 45 to 331 s each on 8 vCPUs (AMD EPYC, Intel Xeon).", "r²SCAN single point, with a search for lower electronic states, in the DFT code, 4 runs (81 atoms): 231 to 673 s each on 8 vCPUs (AMD EPYC, Intel Xeon).", "PBEsol stresses of the perfect crystal, for its lattice, in the DFT code (3 atoms): 20 s on 16 vCPUs (AMD EPYC).", "PBEsol single point, with a search for lower electronic states, in the DFT code, 4 runs (81 atoms): 78 to 322 s each on 8 vCPUs (AMD EPYC, Intel Xeon).", "RPBE stresses of the perfect crystal, for its lattice, in the DFT code (3 atoms): 19 s on 16 vCPUs (AMD EPYC).", "RPBE single point, with a search for lower electronic states, in the DFT code, 4 runs (81 atoms): 99 to 377 s each on 8 vCPUs (AMD EPYC, Intel Xeon).", "r²SCAN relaxation, 19 runs (202 atoms): 279 to 735 s each on 16 vCPUs (AMD EPYC, Intel Xeon, Intel Xeon 6975P-C, Intel Xeon Platinum 8488C).", "r²SCAN single point, with a search for lower electronic states, in the DFT code, 2 runs (202 atoms): 53 to 83 s each on one H200.", "r²SCAN single point, with a search for lower electronic states, in the DFT code, 6 runs (202 atoms): 894 to 1,825 s each on 16 vCPUs (AMD EPYC, Intel Xeon, Intel Xeon 6975P-C).", "PBEsol single point, with a search for lower electronic states, in the DFT code, 6 runs (202 to 432 atoms): 20 to 43 s each on one H100.", "PBEsol single point, with a search for lower electronic states, in the DFT code, 2 runs (202 atoms): 26 to 37 s each on one H200.", "RPBE single point, with a search for lower electronic states, in the DFT code, 6 runs (202 to 432 atoms): 19 to 47 s each on one H100.", "RPBE single point, with a search for lower electronic states, in the DFT code, 2 runs (202 atoms): 26 to 37 s each on one H200.", "r²SCAN relaxation (202 atoms): 16 s on one H200.", "r²SCAN relaxation, 6 runs (202 to 432 atoms): 14 to 27 s each on one H100.", "r²SCAN single point, with a search for lower electronic states, in the DFT code, 5 runs (202 to 432 atoms): 66 to 87 s each on one H100.", "rev-vdW-DF2 stresses of the perfect crystal, for its lattice, in the DFT code (3 atoms): 36 s on 16 vCPUs (Intel Xeon).", "rev-vdW-DF2 single point, with a search for lower electronic states, in the DFT code, 2 runs (81 atoms): 89 to 112 s each on 8 vCPUs (AMD EPYC).", "rev-vdW-DF2 single point, with a search for lower electronic states, in the DFT code, 2 runs (432 atoms): 25 to 34 s each on one H100."]}